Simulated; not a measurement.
{"formula": "RbNa2UBr6", "space_group": "R3", "property": "Bader charges", "method": {"name": "r²SCAN+U (U = 1 eV on uranium), with Bader's analysis of the density", "program": "our DFT code", "known_error": "In our tests on over 100 crystals, our DFT code's and VASP's mean charges of an element differed by 0.01 e in the median, and by about 0.3 e at most, in perchlorates, where our DFT code's match a calculation with all the electrons."}, "notes": ["A Bader charge is not an oxidation state: in a salt it's usually smaller, and in an alloy it also counts how the atoms share the space.", "Our own script averages the atoms' charges, and gives any maximum of the density on a bond between two like atoms of a non-metal or metalloid to those atoms.", "The values leave out spin–orbit coupling.", "The remaining notes are on the crystal's structure and ground state.", "The ground state's moments on uranium are the spins alone, without the orbital moments that spin–orbit coupling brings. The real moments on uranium, and their order, may be quite different, or they may vanish.", "In our tests on UO₂, CeO₂ and CeF₃, the gap in r²SCAN+U was about 1 to 3 eV too narrow (against the measured gaps in Chen and Kaltsoyannis, J. Phys. Chem. C 126, 11426, 2022; Lukens et al., Chemical Science, 2023; and Itoh et al., Journal of Luminescence, 2009).", "With spin–orbit coupling a gap in r²SCAN+U is usually too narrow, so it needn't be nearer the real one than the gap without.", "r²SCAN+U can choose the wrong magnetic order, or give one to a crystal that really has none."], "caution": "The crystal's structure or ground state is in some doubt; see the notes after the results.", "values": {"mean_charges_e": {"Rb": 0.86, "Na": 0.88, "U": 2.03, "Br": -0.78}, "mean_basin_volumes_Å3": {"Rb": 29.6, "Na": 10.0, "U": 23.6, "Br": 45.0}}, "structure": {"cell": {"a": 7.669, "c": 20.801}, "sites": [["Rb", "3a", 0, 0, 0], ["Na", "3a", 0, 0, 0.2029], ["Na", "3a", 0, 0, 0.7172], ["U", "3a", 0, 0, 0.5226], ["Br", "9b", 0.0017, 0.3271, 0.1203], ["Br", "9b", 0.0871, 0.7382, 0.2819]], "relaxed_in": "r²SCAN+U (U = 1 eV on uranium)", "starting_structure": "a calculated one from the Alexandria database"}, "ground_state": {"method": "r²SCAN+U", "program": "our DFT code", "energy_above_hull_meV_per_atom": 34, "magnetic_order": "ferromagnetic", "kind_of_order_is_decided_in_this_method": false}, "notes_on_the_results": {"notes": ["The basins leave out 3% of the cell, where the density is under 0.001 electrons per bohr³.", "The remaining notes are on the crystal's structure and ground state.", "The magnetic order is undecided, since the lowest states are too close to rank with confidence. The spins lie 7.7 Å or more apart and hardly couple, so they would be paramagnetic at all but the lowest temperatures.", "The gap depends on the order: in r²SCAN+U and on the same k-points, another state, with opposed spins and no net moment, has a gap that is 0.05 eV wider."]}, "run_times": {"this_property": ["Our DFT code, r²SCAN+U single point with Bader charges (10 atoms, 128 k-points, spin-polarised): 28 s on 16 vCPUs (Intel Xeon)."]}}